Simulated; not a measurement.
{"formula": "Ca5Bi3F", "space_group": "I4/mcm", "property": "point defect", "of": {"defect": "Ca vacancy", "site": ["Ca", "16l", 0.1466, 0.6466, 0.1421]}, "method": {"name": "HSE06 supercell at one k-point, with the atoms held where r²SCAN+rVV10 left them after a search in PBEsol, and corrected for its size", "program": "VASP 6.6.1, with our DFT code for the band gap and the permittivities, our DFT code for the step to the valence-band top, and pydefect 0.10.1 for the correction", "known_error": "This sort of defect wasn't checked systematically, but donors' levels deeper than 0.1 eV were 0.3 eV from measured ones on average, and anion vacancies' 0.5 eV; it binds localised holes less deeply than our study in r²SCAN, by up to 2 eV in the widest gaps. Any check of this hybrid's levels against measurement, here or in the notes, used r²SCAN's step from the supercell's highest filled level to the valence-band top. None was repeated with the hybrid's own step, which is used here. That step is calculated in our DFT code, and is taken to be the same in VASP."}, "notes": ["Charges from +2 to −2 were calculated, in a supercell of 72 atoms whose images lie 12.2 Å apart. There, at one mean-value k-point, away from Γ, VASP relaxed 16 defect structures with PBEsol, and then, with r²SCAN+rVV10, the best at each charge that the defect held. A relaxation stops, often at its first step in the second functional, once it is predicted to gain under 4 meV more in the first or 8 meV in the second, and that gain is counted. One that runs out of steps may have up to 50 meV left. The size correction (after Kumagai and Oba) uses a static permittivity of 18 to 25 by axis, from our DFT code's perturbation theory with r²SCAN. That functional gives this crystal a direct gap of only 0.48 eV, so the permittivity is a rough one, from a coarse k-mesh that avoids the points of high symmetry. Of two sites it is on the one that is lowest at a charge of −2, by 0.54 eV in PBEsol. Its other charges were started only there, and on another site its levels may differ.", "At a charge of 0 or above, the vacancy's holes can bond the anions around it in many ways. So further starting structures brought those anions together, or moved one towards the empty site. The most promising new structures, if any, were also relaxed in r²SCAN+rVV10, and count where it finds them clearly lower. A still lower one isn't ruled out.", "The remaining notes are on the crystal's structure and ground state.", "Without spin–orbit coupling, the gap in r²SCAN+rVV10 of a compound of Pb, Bi or Po can be far wider than the real one, as it is in PbTe and Bi₂Te₃.", "With spin–orbit coupling a gap in r²SCAN+rVV10 is usually too narrow, so it needn't be nearer the real one than the gap without."], "caution": "Some of these results are doubtful; see the notes after them.", "values": {"host_band_gap_eV": 0.42, "stable_charges": [0, -1, -2], "further_charges_may_be_stable": true, "transition_levels": [{"charges": "0/-1", "above_valence_band_eV": null, "below_conduction_band_eV": null}, {"charges": "-1/-2", "above_valence_band_eV": null, "below_conduction_band_eV": null}]}, "structure": {"cell": {"a": 8.601, "c": 13.937}, "sites": [["Ca", "4c", 0, 0, 0], ["Ca", "16l", 0.1466, 0.6466, 0.1421], ["Bi", "4a", 0, 0, 0.25], ["Bi", "8h", 0.3429, 0.8429, 0], ["F", "4b", 0, 0.5, 0.25]], "relaxed_in": "r²SCAN+rVV10", "starting_structure": "a guess, made by putting other elements into another crystal's structure, and relaxing or resizing it with learned potentials"}, "ground_state": {"method": "r²SCAN+rVV10", "program": "our DFT code", "energy_above_hull_meV_per_atom": 0, "magnetic_order": "none"}, "notes_on_the_results": {"notes": ["VASP then ran HSE06 on two of the defect's structures and on the perfect cell, with the atoms held. Those are the states that were stable in r²SCAN or might become so, and the hybrid hasn't tested any other charge. The valence-band top is the perfect cell's highest level, moved by HSE06's own step from its k-point to the true top, and the gap of 0.4 eV is HSE06's by our DFT code. Spin–orbit coupling is left out, and may narrow that gap by up to about 1 eV. The step from the perfect cell's highest filled level to the valence-band top is 0.38 eV, by two HSE06 runs in our DFT code on r²SCAN+rVV10's structures: the perfect supercell at its one k-point, and the crystal's own cell on a k-mesh. Having only one k-point shifts that level, usually downwards through the exact exchange, and counting the step from it cancels that error.", "A carrier is widely spread in the hybrid. In so small a cell its exchange with itself and the size correction then make its level too deep, so that isn't settled. In our tests such acceptors came out 0.15 to 0.35 eV deeper than measured.", "As the Fermi level rises through the gap, the defect's charge goes from 0 to −1, then −2. (0/−1) isn't settled: at a charge of 0, a further hole may well be held like the one before it, but this method can't show by how much. (−1/−2) isn't settled, and came out 0.03 eV above the valence-band top and 0.39 eV below the conduction-band bottom. It isn't known whether the defect can turn positive.", "Counting from the valence-band top, the study from r²SCAN+rVV10's energies, in the same gap, has (0/−1) not settled; (−1/−2) at 0.15 eV. That study's energy at a charge of −1 isn't plain r²SCAN's, whose self-interaction tends to spread a carrier. The trapped hole's energy is taken from its orbital, as calculated in the same structure without that carrier.", "At a charge of −2, its nearest F (at first 2.33 Å away) moves about 0.25 Å outwards. At a charge of −1, with one unpaired electron and 57% of the atoms' spin on two Bi, its nearest F (at first 2.33 Å away) moves about 0.25 Å outwards.", "At a charge of −1 a carrier has a wide orbital, which in so small a cell gains up to 0.06 eV too much by exchange with itself, so it may be bound that much less."]}, "run_times": {"this_property": ["Our DFT code, r²SCAN single point, 2 runs (18 atoms): 12 s (16 k-points) and 19 s (75 k-points) on 4 vCPUs (AMD EPYC).", "Our DFT code, r²SCAN single point with band energies (18 atoms, 75 k-points, bands at 49 k-points): 19 s on 16 vCPUs (AMD EPYC).", "Our DFT code, r²SCAN single point with band energies (18 atoms, 75 k-points, bands at 3 k-points): 18 s on 4 vCPUs (AMD EPYC).", "Our DFT code, HSE06 single point with band energies (18 atoms, 32 k-points, bands at 1 k-point): 2.6 min on 16 vCPUs (AMD EPYC).", "Our DFT code, r²SCAN single point with band energies (18 atoms, 75 k-points, bands at 4 k-points): 16 s on 4 vCPUs (AMD EPYC).", "Our DFT code, r²SCAN DFPT permittivity and Born charges with their ground state (18 atoms, 16 k-points): 2.9 min on 16 vCPUs (AMD EPYC).", "Our DFT code, r²SCAN DFPT Γ-point phonons with their ground state (18 atoms, 16 k-points): 18 min on 16 vCPUs (AMD EPYC).", "pydefect, finite-size charge corrections, 19 runs: 2 to 7 s each on 4 vCPUs (AMD EPYC), summing to 60 s.", "Our DFT code, HSE06 single point of the perfect supercell for the step to the valence-band top (72 atoms, 1 k-point): 1.8 min on 16 vCPUs (Intel Xeon).", "Our DFT code, HSE06 single point with band edges for the step to the valence-band top (18 atoms, 64 k-points): 2.1 min on 16 vCPUs (Intel Xeon).", "Its runs, timed or not, include those on the perfect crystal, and the semilocal search for the defect's structures."]}}